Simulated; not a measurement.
{"formula": "Li2SnTeO6", "space_group": "Pnn2", "property": "electric field gradients and quadrupole couplings", "method": {"name": "r²SCAN", "program": "dft", "known_error": "In our tests on 74 crystals, 83 quadrupole couplings of various elements lay typically 10% from the measured ones, and within 25% four times in five, though small ones can be far off."}, "notes": ["The gradients are for atoms at rest. Vzz is the tensor's principal value of largest size. A coupling is the size of eQVzz/h, for the isotope's tabulated quadrupole moment Q (Stone, IAEA, INDC(NDS)-0833, 2021). A site's number counts its element's sites in the structure's order.", "Spin–orbit coupling is left out, which can move the gradients at and beside Sn and Te. In our tests it moved some heavy elements' by next to nothing, and Bi's in Bi₂Se₃ by over half.", "The remaining notes are on the crystal's structure and ground state.", "The gap in r²SCAN is typically 20 to 30% too narrow, by our tests."], "caution": "Some of these results are doubtful; see the notes after them.", "structure": {"cell": {"a": 4.915, "b": 5.208, "c": 8.541}, "sites": [["Li", "2a", 0, 0, 0], ["Li", "2b", 0, 0.5, 0.3814], ["Sn", "2a", 0, 0, 0.5929], ["Te", "2b", 0, 0.5, 0.7837], ["O", "4c", 0.208, 0.1886, 0.7765], ["O", "4c", 0.2069, 0.6615, 0.6152], ["O", "4c", 0.266, 0.1601, 0.4362]], "relaxed_in": "r²SCAN", "starting_structure": "a measured one from the Crystallography Open Database"}, "values": {"sites": {"Li1": {"Vzz_1e21_V_per_m2": -0.091, "asymmetry": 0.06, "Vzz_axis": "at 31° to its shortest bond (to O)", "isotope": "7Li", "quadrupole_coupling_size_MHz": 0.088, "highest_NQR_line_MHz": 0.044}, "Li2": {"Vzz_1e21_V_per_m2": -0.15, "asymmetry": 0.13, "Vzz_axis": "at 29° to its shortest bond (to O)", "isotope": "7Li", "quadrupole_coupling_size_MHz": 0.145, "highest_NQR_line_MHz": 0.073}, "Sn": {"Vzz_1e21_V_per_m2": -5.78, "asymmetry": 0.16}, "Te": {"Vzz_1e21_V_per_m2": -4.22, "asymmetry": 0.33}, "O1": {"Vzz_1e21_V_per_m2": 11.0, "asymmetry": 0.7, "isotope": "17O", "quadrupole_coupling_size_MHz": 6.78, "highest_NQR_line_MHz": 1.88}, "O2": {"Vzz_1e21_V_per_m2": 9.86, "asymmetry": 0.92, "isotope": "17O", "quadrupole_coupling_size_MHz": 6.1, "highest_NQR_line_MHz": 1.64}, "O3": {"Vzz_1e21_V_per_m2": 12.1, "asymmetry": 0.63, "isotope": "17O", "quadrupole_coupling_size_MHz": 7.47, "highest_NQR_line_MHz": 2.1}}}, "ground_state": {"method": "r²SCAN", "program": "dft", "energy_above_hull_meV_per_atom": 0, "magnetic_order": "none"}, "notes_on_the_results": {"notes": ["Where the asymmetry is near 1, Vzz's sign and axis say little.", "The remaining notes are on the crystal's structure and ground state.", "The crystal's relaxation moved far from the starting structure."]}, "run_times": {"this_property": ["r²SCAN single point with electric field gradients (20 atoms, 180 k-points): 22 s on 4 vCPUs (AMD EPYC)."]}}